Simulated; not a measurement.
{"material": "amorphous Si₈₀B₂₀ oxynitride with 69% N", "nominal_atomic_percent": {"B": 8.29, "N": 40.4, "O": 18.15, "Si": 33.16}, "how_its_cells_were_made": "The learned potential PET-MAD-S 1.6 cooled 6 melts of about 99 atoms (starting temperature 3900 to 4300 K) at 110 to 120 K/ps, with its pressure corrected to DFT's, to 45% of their starting temperature, and then to 300 K in a few ps. VASP, in r²SCAN+rVV10 without spin, then relaxed each glass's atoms and volume at 0 K. Springs kept the hot anions from pairing. So fast a quench leaves more disorder than a real glass has, and the composition may really crystallise or unmix.", "cell": "Number 3 of 6. One cell's values scatter about the glass's.", "atoms_in_the_cell": {"B": 9, "N": 41, "O": 18, "Si": 33}, "structure": {"method": "A learned potential's quench, last relaxed in r²SCAN+rVV10 by our DFT code.", "cubic_cell_side_angstrom": 10.514, "positions_angstrom": {"B": [[9.91, 2.33, 3.15], [5.08, 9.24, 4.37], [8.98, 5.07, 9.66], [1.25, 4.43, 9.79], [8.86, 2.46, 1.17], [8.68, 1.4, 4.95], [5.22, 0.85, 2.82], [6.46, 4.88, 3.57], [4.46, 2.61, 7.63]], "N": [[1.79, 7.12, 8.59], [0.29, 7.4, 0.34], [9.74, 1.38, 0.76], [4.34, 8.47, 3.39], [6.39, 1.57, 2.47], [6.38, 7.3, 1.66], [5.04, 3.74, 8.3], [7.7, 2.71, 0.42], [1.18, 0.91, 5.81], [8.19, 9.03, 6.87], [1.63, 7.86, 2.99], [7.98, 6.69, 5.5], [6.93, 8.16, 9.45], [7.76, 9.9, 1.3], [6.16, 6.25, 7.28], [5.19, 0.2, 4.13], [7.86, 4.48, 8.93], [4.1, 7.73, 8.23], [9.09, 1.16, 3.57], [1.73, 5.69, 4.35], [8.95, 6.47, 2.66], [0.73, 2.7, 3.67], [3.0, 2.14, 7.8], [9.72, 4.84, 4.88], [2.11, 8.31, 5.94], [0.01, 5.14, 9.36], [5.21, 1.84, 6.66], [7.26, 3.62, 6.62], [5.88, 8.62, 5.42], [7.58, 0.86, 5.72], [2.66, 4.84, 9.62], [2.61, 9.25, 1.13], [4.87, 5.99, 9.79], [4.83, 3.21, 0.55], [8.71, 5.67, 0.41], [3.16, 2.19, 4.87], [2.16, 9.85, 7.91], [6.53, 4.66, 2.13], [10.2, 7.54, 5.13], [5.75, 6.06, 4.13], [9.51, 7.43, 8.16]], "O": [[4.12, 0.63, 1.99], [7.69, 9.6, 3.92], [10.42, 9.64, 1.53], [5.19, 9.34, 0.52], [7.22, 1.67, 8.42], [1.19, 0.89, 9.57], [3.66, 10.3, 5.94], [3.77, 0.56, 9.79], [2.08, 10.45, 3.53], [7.29, 4.06, 4.24], [9.16, 9.73, 9.55], [1.08, 3.28, 10.51], [0.95, 5.43, 1.85], [9.63, 2.48, 8.92], [3.67, 6.15, 2.24], [9.25, 2.51, 5.52], [1.32, 3.71, 6.18], [9.28, 3.18, 2.26]], "Si": [[6.25, 3.05, 1.35], [2.09, 10.05, 6.23], [1.05, 8.57, 1.28], [1.31, 7.37, 4.8], [3.27, 6.39, 9.16], [6.64, 8.69, 0.63], [10.06, 6.18, 1.35], [9.18, 6.38, 4.33], [8.06, 2.78, 9.26], [4.38, 4.26, 9.9], [7.7, 0.33, 2.82], [6.53, 4.62, 7.79], [5.63, 7.13, 8.7], [2.13, 6.12, 2.74], [9.25, 10.26, 0.57], [6.3, 6.89, 5.62], [2.57, 0.75, 8.75], [0.78, 4.21, 4.71], [3.91, 10.26, 0.64], [0.25, 6.83, 9.17], [7.52, 5.97, 1.65], [0.19, 2.03, 10.05], [5.04, 6.96, 2.78], [1.75, 1.4, 4.2], [4.4, 1.1, 5.36], [8.39, 3.89, 5.4], [8.36, 8.69, 8.58], [2.86, 9.17, 2.85], [2.62, 8.25, 7.66], [6.88, 1.96, 6.84], [2.14, 2.34, 6.35], [7.29, 9.68, 5.53], [9.11, 7.62, 6.47]]}}, "density": {"method": "The volume that VASP's r²SCAN+rVV10 gave after the learned potential's quench.", "known_error": "It was 4% from the measured density (root mean square) in 45 oxide glasses and dense films.", "g_per_cm3": 2.7}, "thermal_conductivity": {"method": "Calculated by the harmonic theory of Allen and Feldman, in r²SCAN+rVV10 without spin, by our plane-wave PAW DFT code. That relaxed the cell's atoms again at its volume, to 0.003 eV/Å, and found its force constants by perturbation theory, at 500 eV and Γ. They were interpolated to 4×4×4 wavevectors, with the long-ranged forces of the Born charges. A mode's diffusivity sums its couplings to the others by the heat flux, and we gave that sum's delta function a Gaussian's standard deviation of 1.9 meV, which is four spacings of the lower half of the modes. The modes have Bose–Einstein statistics, and the structure is frozen at every temperature. Anharmonicity, the long free paths of sound waves, any electrons' heat and a film's interfaces are left out.", "known_error": "It usually reads low, and it failed its check on films. For about 55 bulk oxide glasses at room temperature, it gave a median 0.8 of the measured value, and 0.65 to 1.1 for eight in ten. About a quarter of those were measured as diffusivities, which we multiplied by our own heat capacities. For 19 oxide and nitride films the median was 0.8 too, but that range was 0.5 to 1.6, and it predicted the changes between one laboratory's films no better than assuming none. In–Zn and In–Ga–Zn oxides read 0.45 to 0.75, and no oxide of Hf or Zr could be checked. Other temperatures are nearly unchecked, and the cold values can be much lower still, as Si₃N₄'s was at 100 K.", "cautions": ["Some of these results are doubtful; see the notes after them."], "at_300_k_w_per_m_k": 1.2, "along_x_y_and_z_at_300_k_w_per_m_k": [1.32, 1.12, 1.16], "by_temperature_w_per_m_k": {"100 K": 0.455, "150 K": 0.721, "200 K": 0.926, "250 K": 1.08, "300 K": 1.2, "400 K": 1.37, "500 K": 1.47, "600 K": 1.54}, "notes_on_the_results": {"cautions": ["In this cell, halving or doubling the Gaussian changes the value at 100 K by 11%."]}}, "dielectric_response": {"method": "Perturbation theory in r²SCAN+rVV10 by our DFT code, on a shifted 2×2×2 mesh, with the ions' part from the harmonic modes at Γ. One soft mode can dominate that part in a cell.", "known_error": "These weren't themselves checked against measurements. In 356 oxide cells both constants were a median 2% above those of a method in VASP, whose static constant erred by about 25% against measured oxides. That one was 1.6 to 1.8 times too high for five of nine films with much La or Zr, and only 0.4 to 0.6 of the four highest measured constants, those of Nb₂O₅, SrTa₂O₆, LaLuO₃ and a bismuth borate.", "electronic_dielectric_constant": 3.41, "static_dielectric_constant": 6.48, "mean_born_charges_e": {"B": 2.13, "N": -2.25, "O": -1.87, "Si": 3.23}}, "run_times": ["r²SCAN+rVV10 relaxation, perturbation theory with a field and Allen–Feldman sums in our DFT code (101 atoms): 335 s on 16 vCPUs (AMD EPYC)."]}